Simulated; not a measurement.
{"material": "Rh3Se8", "space_group": "R-3 (148)", "method": "Plane-wave PAW DFT in our DFT code, on a perfect, fully ordered crystal, which may really be disordered, or stable only at another pressure or temperature. The main method, r²SCAN, relaxed it at 0 K within its space group, and searched its primitive cell for a lower electronic or magnetic state. Its Fermi surface is in r²SCAN, PBEsol, LAK (the meta-GGA of Lebeda, Aschebrock and Kümmel), HSE06 and r²SCAN with spin–orbit coupling, all from that structure and any moments, with no further search. Spin–orbit coupling is left out unless it's named. The interpolated bands were cut into sheets at a row of energies, for a thermal mean at 295 K, and Chambers's formula was summed over the electrons' semiclassical orbits on them, without magnetic breakdown. Except in any section on phonons, the scattering isn't calculated. Every state is assumed to have either the same mean free path λ or the same relaxation time, whose size then cancels from the weak-field Hall coefficient.", "definitions": "The Hall tensor R is that of E = (R B) × J, and is negative for electrons. Its mean is a third of its trace. The Hall density is 1/|eR|, from that mean, and counts the carriers only for a single round pocket. ρλ is the resistivity times an equal path, and its mean is that of the mean conductivity. The Hall mobility is the size of the mean R over the mean resistivity, so in an anisotropic metal it mixes directions. It's left out where the anisotropy is extreme, or puts it above the mobility for every choice of axes. The ballistic conductance is per area of the named plane. x lies along a, y in the plane of a and b, and z at right angles to both.", "tests": "Our tests, as shares of a Hall tensor's largest component (or of 0.5e-10 m³/C, if that is more), for assumed scattering: in the main method, finer meshes and sheets moved about 4,000 metals' tensors at 0 K by a median 0.3%, about one in 100 by over 10%, and the worst by 56%. Our own sum over the triangles stands in for the orbits where the usual sheets failed, where ρλ differs over tenfold between directions, or where the tensors at 0 and 295 K lie very far apart. In PBEsol, VASP with BoltzTraP2 repeated 131 cells of up to 8 atoms within a median 2.5% for equal paths and 5% for equal times, though a tenth were over about 20% off, and the worst 73%. The finer settings moved the mean transverse magnetoresistance at 100 T nm by a median 0.3% of itself and up to 20%, where it's over 0.001%. HSE06's k-mesh is twice as coarse as the others', and neither it nor the phonons' meshes were tested.", "lab_check": "Our Hall coefficients missed their lab check, which was fixed beforehand for equal paths. In 15 nonmagnetic compounds at room temperature, two of them silicides and none an aluminide, the main method's differed from the measured ones by a median 59%, with one sign wrong, and 5 of 14 elements' signs were wrong too. For equal times the compounds' differed by 57%, with no sign wrong. With the phonons' own scattering they differed by 39%, with no sign wrong, in the 14 that gave a value. Most of the measurements are of films or were read off figures, and three doubtful ones were left out. Other studies of three of our worst misses, which we looked for only afterwards, differ from those used by up to tenfold and lie nearer to ours, so these figures may overstate our errors up to twofold.", "series": ["The Rh–Se system: Hall coefficients"], "doubts": ["Some of these results are doubtful; see the notes after them."], "with_the_phonons'_scattering": "Its phonons weren't calculated, so its stability is unchecked too.", "Hall_coefficient_at_295_K_for_assumed_scattering_1e-10_m3_C": {"r²SCAN": {"equal_mean_free_paths": {"field along a": -17.6, "field along c": -12.7, "mean": -15.9}, "equal_relaxation_times": {"field along a": -4.57, "field along c": -12.3, "mean": -7.14}}, "PBEsol": {"equal_mean_free_paths": {"field along a": -16.6, "field along c": -12.1, "mean": -15.1}, "equal_relaxation_times": {"field along a": -4.99, "field along c": -11.9, "mean": -7.29}}, "LAK": {"equal_mean_free_paths": {"field along a": -17.0, "field along c": -12.6, "mean": -15.5}, "equal_relaxation_times": {"field along a": -4.3, "field along c": -12.4, "mean": -7.01}}, "HSE06": {"equal_mean_free_paths": {"field along a": -17.7, "field along c": -12.5, "mean": -15.9}, "equal_relaxation_times": {"field along a": -0.129, "field along c": -12.2, "mean": -4.16}}, "r²SCAN with spin–orbit coupling": {"equal_mean_free_paths": {"field along a": -17.6, "field along c": -12.7, "mean": -16.0}, "equal_relaxation_times": {"field along a": -4.63, "field along c": -12.3, "mean": -7.19}}}, "its_mean_for_equal_paths": {"sign": "All 5 methods with a value have it negative, though they share that assumption.", "range_across_methods_1e-10_m3_C": 0.9, "as_percent_of_their_mean_size": 5.7}, "from_that_mean": {"r²SCAN": {"sign": "as of electrons", "Hall_density_1e22_per_cm3": 0.391, "Hall_density_per_atom": 0.0777, "Hall_mobility_for_each_nm_of_path_cm2_V_s": 4.35}, "PBEsol": {"sign": "as of electrons", "Hall_density_1e22_per_cm3": 0.413, "Hall_density_per_atom": 0.082, "Hall_mobility_for_each_nm_of_path_cm2_V_s": 4.23}, "LAK": {"sign": "as of electrons", "Hall_density_1e22_per_cm3": 0.402, "Hall_density_per_atom": 0.0799, "Hall_mobility_for_each_nm_of_path_cm2_V_s": 4.13}, "HSE06": {"sign": "as of electrons", "Hall_density_1e22_per_cm3": 0.391, "Hall_density_per_atom": 0.0777, "Hall_mobility_for_each_nm_of_path_cm2_V_s": 4.09}, "r²SCAN with spin–orbit coupling": {"sign": "as of electrons", "Hall_density_1e22_per_cm3": 0.391, "Hall_density_per_atom": 0.0775, "Hall_mobility_for_each_nm_of_path_cm2_V_s": 4.37}}, "by_band_in_r²SCAN_for_equal_paths": {"about": "The bands near the Fermi level, upwards in energy, but for those with next to no part. Two that a screw axis sticks together on a face of the zone count as one.", "bands": [{"percent_of_the_conductivity": 89.2, "part_of_the_mean_Hall_coefficient_1e-10_m3_C": -7.65}, {"percent_of_the_conductivity": 10.8, "part_of_the_mean_Hall_coefficient_1e-10_m3_C": -8.3}]}, "magnetoresistance": {"about": "The rise of the resistivity in a field, in % and to no finer than 0.001, for equal paths. It depends only on the field times the path. A mean is over fields and currents along x, y and z. These values have no lab check.", "transverse_mean": {"r²SCAN": {"100 T nm": 0.63, "1000 T nm": 31.0}, "PBEsol": {"100 T nm": 0.67, "1000 T nm": 31.0}, "LAK": {"100 T nm": 0.6, "1000 T nm": 30.0}, "HSE06": {"100 T nm": 0.7, "1000 T nm": 36.0}, "r²SCAN with spin–orbit coupling": {"100 T nm": 0.62, "1000 T nm": 31.0}}, "longitudinal_mean": {"r²SCAN": {"100 T nm": 0.42, "1000 T nm": 12.0}, "PBEsol": {"100 T nm": 0.47, "1000 T nm": 14.0}, "LAK": {"100 T nm": 0.42, "1000 T nm": 12.0}, "HSE06": {"100 T nm": 0.49, "1000 T nm": 16.0}, "r²SCAN with spin–orbit coupling": {"100 T nm": 0.42, "1000 T nm": 12.0}}, "in_r²SCAN_at_100_T_nm": {"field along x": {"current along x": 0.12, "current along y": 0.15, "current along z": 1.5}, "field along y": {"current along x": 0.15, "current along y": 0.13, "current along z": 1.5}, "field along z": {"current along x": 0.27, "current along y": 0.27, "current along z": 1.0}}}, "Fermi_surface": {"r²SCAN": {"rho_lambda_1e-16_ohm_m2": {"along a": 26.7, "along c": 142.0, "mean": 36.7}, "mean_speed_1e5_m_s": 4.15, "ballistic_conductance_1e15_S_m2": {"(0001)": 0.0837, "(10-10)": 0.249, "(11-20)": 0.246, "(10-11)": 0.209}}, "PBEsol": {"rho_lambda_1e-16_ohm_m2": {"along a": 26.5, "along c": 118.0, "mean": 35.7}, "mean_speed_1e5_m_s": 4.03, "ballistic_conductance_1e15_S_m2": {"(0001)": 0.0948, "(10-10)": 0.252, "(11-20)": 0.249, "(10-11)": 0.214}}, "LAK": {"rho_lambda_1e-16_ohm_m2": {"along a": 27.1, "along c": 162.0, "mean": 37.5}, "mean_speed_1e5_m_s": 4.13, "ballistic_conductance_1e15_S_m2": {"(0001)": 0.076, "(10-10)": 0.244, "(11-20)": 0.241, "(10-11)": 0.204}}, "HSE06": {"rho_lambda_1e-16_ohm_m2": {"along a": 27.7, "along c": 219.0, "mean": 39.0}, "mean_speed_1e5_m_s": 4.91, "ballistic_conductance_1e15_S_m2": {"(0001)": 0.0652, "(10-10)": 0.238, "(11-20)": 0.235, "(10-11)": 0.196}}, "r²SCAN with spin–orbit coupling": {"rho_lambda_1e-16_ohm_m2": {"along a": 26.7, "along c": 142.0, "mean": 36.6}, "mean_speed_1e5_m_s": 4.11, "ballistic_conductance_1e15_S_m2": {"(0001)": 0.0839, "(10-10)": 0.249, "(11-20)": 0.246, "(10-11)": 0.209}}}, "at_0_K": {"Hall_coefficient_1e-10_m3_C": {"r²SCAN": {"equal_mean_free_paths": {"field along a": -20.1, "field along c": -13.1, "mean": -17.8}, "equal_relaxation_times": {"field along a": -4.96, "field along c": -12.3, "mean": -7.39}}}, "largest_change_of_a_component_with_finer_meshes_and_sheets_in_r²SCAN": {"equal_mean_free_paths": {"1e-10_m3_C": 0.078, "percent_of_the_largest_component": 0.4}, "equal_relaxation_times": {"1e-10_m3_C": 0.034, "percent_of_the_largest_component": 0.3}}}, "copper_calculated_likewise": {"Hall_coefficient_at_295_K_1e-10_m3_C": {"with_the_phonons'_scattering": {"r²SCAN": -0.399, "PBEsol": -0.389, "RPBE": -0.477}, "equal_mean_free_paths": {"r²SCAN": -0.357, "PBEsol": -0.358, "LAK": -0.35, "HSE06": -0.375}, "equal_relaxation_times": {"r²SCAN": -0.452, "PBEsol": -0.453, "LAK": -0.444, "HSE06": -0.472}}, "transverse_magnetoresistance_at_100_T_nm_percent": {"r²SCAN": 0.027, "PBEsol": 0.027, "LAK": 0.027, "HSE06": 0.028}}, "structure_in_r²SCAN": {"conventional_cell": {"lengths_A": [8.5673, 8.5673, 10.3016], "angles_deg": [90.0, 90.0, 120.0]}, "primitive_vectors_A": [[4.2837, 2.4732, 3.4339], [-4.2837, 2.4732, 3.4339], [0.0, -4.9463, 3.4339]], "fractional_sites": [["Rh", 0.0, 0.0, 0.5], ["Rh", 0.5, 0.0, 0.0], ["Rh", 0.0, 0.5, 0.0], ["Se", 0.1203, 0.1203, 0.1203], ["Se", 0.8797, 0.8797, 0.8797], ["Se", 0.3869, 0.6176, 0.1139], ["Se", 0.1139, 0.3869, 0.6176], ["Se", 0.6176, 0.1139, 0.3869], ["Se", 0.6131, 0.3824, 0.8861], ["Se", 0.8861, 0.6131, 0.3824], ["Se", 0.3824, 0.8861, 0.6131]]}, "notes_on_the_results": {"doubts": ["In r²SCAN its ρλ differs 5.3-fold between directions, so a polycrystal's Hall coefficient can lie far from this mean."]}, "run_times": ["r²SCAN relaxation of the crystal, with a search for lower electronic states, in our DFT code (11 atoms): 106 s on 32 vCPUs (AMD EPYC).", "r²SCAN Fermi sheets at 295 K, with their orbits in a magnetic field, in our DFT code (11 atoms): 61 s on 16 vCPUs (Intel Xeon).", "r²SCAN Fermi sheets at 0 K, with their orbits in a magnetic field, in our DFT code, 2 runs (11 atoms): 71 to 125 s each on 16 vCPUs (Intel Xeon).", "PBEsol Fermi sheets at 295 K, with their orbits in a magnetic field, in our DFT code (11 atoms): 23 s on 16 vCPUs (AMD EPYC).", "LAK Fermi sheets at 295 K, with their orbits in a magnetic field, in our DFT code (11 atoms): 29 s on 16 vCPUs (AMD EPYC).", "HSE06 Fermi sheets at 295 K, with their orbits in a magnetic field, in our DFT code (11 atoms): 296 s on 16 vCPUs (Intel Xeon).", "r²SCAN with spin–orbit coupling Fermi sheets at 295 K, with their orbits in a magnetic field, in our DFT code (11 atoms): 263 s on 16 vCPUs (Intel Xeon)."]}